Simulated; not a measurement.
{"step": "Si3H8* → SiH3SiH2SiH2* + H*", "covered_by": "N(CH3)2*, 5 in the cell, or 3.7 a nm²", "face": "Mo₃Si(110)", "about": "Part of a network of reactions for the thermal atomic layer deposition of Mo3Si on itself. The slab was cut from the crystal at rev-vdW-DF2's lattice (a = 4.891 Å), and is 6.7 Å thick, with its lowest 44% of atoms held and Si outermost. In rev-vdW-DF2 it had the lowest surface energy of 15 endings of 5 low-index faces that aren't polar, each in its smallest cell, at chemical potentials midway between those of the film's equilibria with its two neighbouring solids. In rev-vdW-DF2's tests of this slab with Cl, CO and an adatom, a finer k-mesh than the energies' moved an energy of adsorption by up to 0.008 eV (0.5%), a wider cell (where the site was the same) by 0.005 eV (0.3%), and more held layers by 0.05 eV (3.1%), where the percentages are of those energies' mean size.", "method": "Plane-wave PAW DFT in our DFT code. rev-vdW-DF2 made the structures and vibrations, from starts that learned potentials proposed, and r²SCAN+rVV10, optB88-vdW and RPBE are single points on those structures. optB88-vdW is close kin to rev-vdW-DF2, so their agreement shows little. RPBE has no dispersion, so it binds large fragments too weakly, to the slab and to each other. A star marks what is adsorbed. Energies are electronic, with no zero-point energy unless they say so. PET-MAD ran with D3 dispersion. The slab is Mo48Si24, with its lowest 32 atoms held, in a cell of 1.35 nm² by 25 Å, with a dipole correction. Its k-mesh is 2×2 shifted for structures and 3×3 shifted for energies, which are extrapolated from a Gaussian smearing of 0.2 eV. Each energy had a search for lower electronic states. rev-vdW-DF2's also tested for a magnet, and the other methods have spin only where it found one. In a bond or a structure the slab's atoms are marked (s) and the layer's (l), and z is from the slab's highest atom under the layer alone. Atoms count as bonded within 1.22 times the sum of their covalent radii plus 0.1 Å, and hollows of different stacking aren't told apart. Wavenumbers are with the slab held still, so by the reduced mass the stretch of a bond to one of its atoms is too low, by up to about half where that atom is much the lighter. The layer is held still too, so the stretch of a heavy atom's bond to one of its light atoms can be several times too low. The layer's copies are spectators, and whatever the equation names is added to them. Every structure has that same count, which stay whole on the slab but are arranged anew, and its energy is taken against the layer alone, as its own search arranged it, which needn't be the lowest way. What is added can squeeze the spectators into the rest of a small cell, which can cost more than on a wide face at this coverage. Only a metal atom that is added, bare or in a complex, may bond to spectators, and not if one of its ligands is their like. Any other bond to one counts as another species, and so as another step. Whether such a layer would form, or last at a process's temperature, isn't tested here. Each reactant and product is at its lowest found, in a cell of its own with the whole layer. But Si3H8* was sought by landing the free molecule, so a lower form may lie behind a barrier. A path may pass through such a form, and the values still count from the given one.", "the_layer_alone_in_rev-vdW-DF2": {"copies_by_their_bonds": {"N to 1 Mo and 1 Si": 3, "N to 1 Si": 2}}, "search": "The learned potential PET-MAD began 18 scans and 40 guesses with the bonds half made, tried tops in 64 further arrangements of the spectators, and refined the lowest. Another search began from a low pose of Si3H8* that DFT had relaxed. DFT tried only the lowest few paths, and a lower one may exist. Moves between sites, of the spectators too, are taken to be faster than the step.", "known_errors": ["Against 15 barriers of small molecules on Ru, Rh, Ir and NiAl, derived from measurements (three are those of functionals that match molecular beams, one of them RPBE), the mean absolute error was 0.41 eV (46% of the mean size) in rev-vdW-DF2, 0.50 (55%) in r²SCAN+rVV10, 0.35 (39%) in optB88-vdW and 0.16 (18%) in RPBE. On average rev-vdW-DF2 put the 7 from the gas 0.56 eV (77%) too low, the 5 splittings on the surface 0.29 eV (31%) too low and the 3 recombinations 0.28 eV (22%) too high. In rev-vdW-DF2, 29 differences between them of over 0.2 eV (0.87 on average) were 58% off, and 86% had the right sign. So rev-vdW-DF2 missed our pass mark (0.2 eV and 25%, with differences under 50% off and 85% right in sign). RPBE met it. Trends between faces are barely tested. No measured case had a halogen, a precursor or a large ligand, or was on Mo or a silicide.", "That check is of clean faces. Among spectators only two values were checked, water's binding among O on Ru and CO's barrier to burning among O on Rh (with 0.44 of a layer, against the measured 0.5), and the mean absolute error was 0.18 eV (20% of the mean size) in rev-vdW-DF2, 0.33 (37%) in r²SCAN+rVV10, 0.18 (21%) in optB88-vdW and 0.27 (30%) in RPBE. These are too few for a pass.", "A lower arrangement may exist. A fragment that is no step's reactant has seldom had such a start.", "Of 161 random states and tops on covered faces, a search twice as long from another seed found one lower by over 0.1 eV for 29 (18%), by 1.12 eV at most, and only a higher one for 25. It found one for 1 of the 2 that had none.", "In 14 random cases with no spin in the narrower cells, VASP's r²SCAN+rVV10 gave the saddles' heights over their two ends within 0.008 eV of this program's on average (1.0% of their mean size), and 0.04 eV at worst."], "outcome": "The top is a saddle that was converged on DFT's forces, with a negative curvature along its mode. DFT relaxations from its two sides gave the structures before and after it. Those could stop at 0.05 eV/Å, so either may be a shelf and no true minimum.", "top_above_the_reactants_eV": {"covered": {"rev-vdW-DF2": 0.27, "r²SCAN+rVV10": 0.24, "optB88-vdW": 0.32, "RPBE": 0.32, "range": "0.08 eV, 28% of their mean size (0.08 eV without RPBE)"}, "clean": {"rev-vdW-DF2": 0.17, "r²SCAN+rVV10": 0.2, "optB88-vdW": 0.17, "RPBE": 0.17}}, "top_above_the_free_molecule_eV": {"covered": {"rev-vdW-DF2": -1.25, "r²SCAN+rVV10": -1.53, "optB88-vdW": -1.17, "RPBE": 0.15, "range": "1.68 eV, 164% of their mean size (0.36 eV without RPBE)", "signs": "differ, but only by RPBE's"}, "clean": {"rev-vdW-DF2": -1.99, "r²SCAN+rVV10": -2.06, "optB88-vdW": -1.79, "RPBE": -0.78}}, "top_above_the_products_eV": {"covered": {"rev-vdW-DF2": 0.55, "r²SCAN+rVV10": 0.6, "optB88-vdW": 0.5, "RPBE": 0.48, "range": "0.12 eV, 23% of their mean size (0.10 eV without RPBE)"}, "clean": {"rev-vdW-DF2": 0.23, "r²SCAN+rVV10": 0.34, "optB88-vdW": 0.12, "RPBE": 0.22}}, "reaction_energy_eV": {"clean": {"rev-vdW-DF2": -0.06, "r²SCAN+rVV10": -0.14, "optB88-vdW": 0.04, "RPBE": -0.05}}, "rise_of_the_top_from_the_clean_face_eV": {"rev-vdW-DF2": 0.73, "r²SCAN+rVV10": 0.53, "optB88-vdW": 0.62, "RPBE": 0.93, "range": "0.40 eV, 57% of their mean size (0.20 eV without RPBE)", "signs": "agree"}, "entrance": "PET-MAD pressed the molecule through the layer onto the slab and lifted it off in several ways, and DFT relaxed only the highest point of the lowest one or two, with the height of its centre held and springs that keep its bonds from stretching far, which can raise it. A point whose layer then moved by over 0.8 Å is passed over, so the easiest way in may be lower. It lay 2.5 Å from the slab, and at -0.05 eV against the free molecule in rev-vdW-DF2. So no clear barrier over the gas was seen, but the potential may hide one further in. The layer moved by up to 0.7 Å in that relaxation, so a point further in may lie higher.", "rates": {"about": "By transition-state theory, at kT/h over the highest in free energy of the top and the two sides, with no tunnelling, diffusion or count of equivalent paths. Where two fragments meet, a constant is per site, and is to be multiplied by both coverages. The adsorbate's atoms vibrate harmonically on a rigid slab, with imaginary modes and those under 50 cm⁻¹ raised to that, which understates the entropy of what is loosely bound. They leave out the layer's own vibrations and the entropy of its arrangements.", "°C": [200, 300, 400], "forward": {"rev-vdW-DF2_zero_point_change_to_the_top_eV": -0.05, "rev-vdW-DF2_prefactor_over_the_top_at_300_°C_per_s": "2.8e+12", "log10_rate_constant_per_s": {"rev-vdW-DF2": [10.1, 10.5, 10.8], "r²SCAN+rVV10": [10.4, 10.8, 11.1], "optB88-vdW": [9.6, 10.1, 10.5], "RPBE": [9.6, 10.1, 10.5], "range": [0.8, 0.7, 0.6], "range_without_RPBE": [0.8, 0.7, 0.6]}}, "backward": {"rev-vdW-DF2_zero_point_change_to_the_top_eV": -0.01, "rev-vdW-DF2_prefactor_over_the_top_at_300_°C_per_s": "6.0e+12", "log10_rate_constant_per_s": {"rev-vdW-DF2": [7.0, 8.0, 8.8], "r²SCAN+rVV10": [6.5, 7.6, 8.4], "optB88-vdW": [7.5, 8.5, 9.2], "RPBE": [7.8, 8.7, 9.3], "range": [1.3, 1.1, 0.9], "range_without_RPBE": [1.0, 0.9, 0.8]}}, "from_the_gas": {"about": "Of an ideal gas that is trapped at every collision, and then either leaves or takes this step, on 15 sites a nm². It assumes a free way to where the path begins, which may be a ready hole in the layer, so the real chance may be orders of magnitude lower.", "collisions_per_site_and_s_at_10_Pa": [8400.0, 7600.0, 7000.0], "log10_chance_per_collision_if_the_way_in_is_free": {"rev-vdW-DF2": [0.0, 0.0, 0.0], "r²SCAN+rVV10": [0.0, 0.0, 0.0], "optB88-vdW": [0.0, 0.0, 0.0], "RPBE": [-8.7, -8.4, -8.1], "range": [8.7, 8.4, 8.1], "range_without_RPBE": [0.0, 0.0, 0.0]}}}, "in_rev-vdW-DF2": {"apart": {"Si3H8*": "Si to 2 Mo and 2 Si; H to 1 Mo (×2); Si to 2 Mo and 1 Si", "H*": "H to 3 Mo", "SiH3SiH2SiH2*": "Si to 2 Mo and 1 Si; H to 1 Mo (×2); Si to 2 Mo and 2 Si"}, "along_the_path": {"before": {"eV_against_the_top_on_the_structures_mesh": -0.26, "parting_Si1–H3_Å": 1.51, "bonded": "Si to 2 Mo and 2 Si; H to 1 Mo (×2); Si to 2 Mo and 1 Si"}, "top": {"eV_against_the_top_on_the_structures_mesh": 0.0, "parting_Si1–H3_Å": 1.64, "bonded": "Si to 2 Mo and 1 Si (×2); H to 1 Si; H to 1 Mo (×2)"}, "after": {"eV_against_the_top_on_the_structures_mesh": -0.13, "parting_Si1–H3_Å": 2.65, "bonded": "Si to 2 Mo and 2 Si; H to 1 Si; H to 1 Mo (×2); Si to 2 Mo and 1 Si"}}, "at_the_top": {"bonds_to_the_slab_Å": {"Si1–Si(s)": [2.42], "Si1–Mo(s)": [2.48, 2.62], "H3–Si(s)": [1.84], "H4–Mo(s)": [1.82], "Si5–Si(s)": [2.6], "Si5–Mo(s)": [2.61, 2.68], "H7–Mo(s)": [1.84]}, "own_bonds_Å": {"Si1–H2": 1.5, "Si1–H3": 1.64, "Si1–H4": 1.67, "Si1–Si5": 2.87, "Si5–H6": 1.53, "Si5–H7": 1.67, "Si5–Si8": 2.38, "Si8–H9": 1.5, "Si8–H10": 1.5, "Si8–H11": 1.5}, "bader_charge_e": -0.77, "bader_charges_e": {"Si1": 1.35, "Si5": 0.94, "Si8": 1.9}, "work_function_eV": {"the_layer_alone": 3.42, "with_it": 3.93}, "wavenumbers_cm-1": "170i 88 128 169 177 195 203 258 286 389 418 461 487 534 552 641 665 668 724 841 903 924 943 1283 1286 1461 1484 1557 1913 2087 2113 2127 2148", "to_the_nearest_spectators_Å": ["H4–H(l) 2.13", "H11–H(l) 2.26", "H4–C(l) 2.61"], "structure_Å": "Si1 0.00 0.00 1.36; H2 0.11 0.33 2.82; H3 0.27 -1.60 1.57; H4 1.63 0.21 1.11; Si5 -2.26 1.76 1.51; H6 -3.62 1.55 2.20; H7 -2.61 3.35 1.16; Si8 -1.28 2.17 3.65; H9 0.17 2.51 3.81; H10 -1.59 0.96 4.47; H11 -2.07 3.31 4.23; Mo(s) -1.56 0.31 -0.54; Mo(s) 1.56 0.49 -0.69; Si(s) 0.03 -1.81 -0.24; Mo(s) -2.40 3.30 -0.67; Si(s) -4.02 1.14 -0.29; H(l) 2.82 1.89 1.62; H(l) -3.85 4.22 3.19; C(l) 3.44 -0.77 2.72"}}, "doubts": ["Some of these results are doubtful; see the notes after them."], "notes_on_the_results": {"doubts": ["On PET-MAD 9 of 48 starts of Si3H8* on the clean face broke up, so it may split as it lands. Its state is only the lowest that stayed whole."]}, "run_times": ["a search for a fragment's layers with the learned potential PET-MAD (162 atoms): 3,865 s on 16 vCPUs (AMD EPYC).", "anneals by molecular dynamics, and relaxations with a learned potential, and not DFT (117 atoms): 123 s on one shared H100.", "relaxations with a learned potential, and not DFT (117 atoms): 2 s on one shared H100.", "rev-vdW-DF2 relaxation of a slab in our DFT code, 5 runs (117 atoms): 153 to 950 s each on 16 vCPUs (AMD EPYC, Intel Xeon).", "rev-vdW-DF2 single point on a slab in our DFT code, with a search for lower electronic states, 3 runs (117 to 128 atoms): 30 to 699 s each on 16 vCPUs (AMD EPYC, Intel Xeon).", "a search for a fragment's poses with the learned potential PET-MAD (83 atoms): 602 s on 16 vCPUs (AMD EPYC).", "a search for a step's saddles with the learned potential PET-MAD, 3 runs (83 to 128 atoms): 539 to 2,278 s each on 16 vCPUs (AMD EPYC, Intel Xeon).", "a search for a fragment's poses among spectators with the learned potential PET-MAD (128 atoms): 1,555 s on 16 vCPUs (Intel Xeon).", "rev-vdW-DF2 search for a saddle and its ends in our DFT code, with the learned potential PET-MAD choosing the steps, 2 runs (128 atoms): 750 to 1,551 s each on 16 vCPUs (AMD EPYC, Intel Xeon).", "r²SCAN+rVV10 single point on a slab in our DFT code, with a search for lower electronic states, 2 runs (117 to 128 atoms): 160 to 376 s each on 16 vCPUs (AMD EPYC, Intel Xeon).", "optB88-vdW single point on a slab in our DFT code, with a search for lower electronic states, 2 runs (117 to 128 atoms): 75 to 228 s each on 16 vCPUs (AMD EPYC, Intel Xeon).", "RPBE single point on a slab in our DFT code, with a search for lower electronic states, 2 runs (117 to 128 atoms): 63 to 186 s each on 16 vCPUs (AMD EPYC, Intel Xeon).", "rev-vdW-DF2 force constants of an adsorbate by finite differences in our DFT code, 2 runs (128 atoms): 350 to 855 s each on 16 vCPUs (AMD EPYC, Intel Xeon)."]}